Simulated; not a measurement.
{"formula": "MgTiO3", "space_group": "R-3", "property": "the electronic and static permittivities, Born charges and optical vibrations at Γ", "method": {"name": "the dielectric response, starting from the crystal as relaxed in revPBE+D3", "program": "our DFT code", "run_in": "revPBE+D3", "as_run": ["Our DFT code calculated the response to a field and the vibrations at Γ by perturbation theory in revPBE+D3, for the relaxed crystal."], "by_quantity": ["birefringence: revPBE+D3, of the electrons alone, at long wavelengths; in size", "refractive index: revPBE+D3, of the electrons alone, at long wavelengths"], "in_general": "Perturbation theory gives the electronic permittivity and, except in most magnets, the Born charges. Where it can't take the ground state's functional, another stands in. Harmonic vibrations give the ions' part. Against measurements, r²SCAN's electronic permittivity was typically 5% off (HSE06's 2%), at worst 31% high or 66% low, and the top frequency 3%. Across 120 crystals, r²SCAN's static permittivity was typically 4% off below 20, and 21% above. Our DFT code gives the electrons' response and force constants. A repeat uses VASP. Our own scripts take slopes where runs give only forces or Berry phases, impose symmetry and sum rules, find the modes, and apply Gonze and Lee's formulas."}, "notes": ["Our DFT code calculated the response to a field and the vibrations at Γ by perturbation theory in revPBE+D3, for the relaxed crystal."], "values": {"electronic_permittivity": 4.69, "static_permittivity": 18.7, "refractive_index": 2.166, "birefringence": 0.299, "lowest_optical_vibration_at_Γ_in_cm⁻¹": 223, "highest_vibration_at_Γ_without_the_longitudinal_shift_in_cm⁻¹": 711, "highest_vibration_at_Γ_with_the_longitudinal_shift_in_cm⁻¹": 800}, "structure": {"cell": {"a": 5.06, "c": 13.854}, "sites": [["Mg", "6c", 0, 0, 0.1449], ["Ti", "6c", 0, 0, 0.3565], ["O", "18f", 0.0175, 0.3707, 0.9197]], "relaxed_in": "revPBE+D3", "starting_structure": "a measured one from the Crystallography Open Database"}, "notes_on_the_results": {"notes": ["Electronic permittivity ε∞, with the ions held: 5.11 in the plane of a and b and 3.85 along c, with a mean of 4.69. Well below the gap and above the vibrations, the mean gives a refractive index of 2.166, and the birefringence is 0.299, with the lower index for a field along c.", "Born charges in e, as means over directions: Mg +2.43 (principal values +2.29, +2.29 and +2.71), Ti +4.64 (principal values +2.86, +5.53 and +5.53), O −2.35 (principal values −3.64, −2.13 and −1.30).", "Static permittivity, with the ions free and the cell held: 22.1 in the plane of a and b and 12.0 along c, with a mean of 18.7. Of the 14.0 that the ions add to the mean, 4.52 comes from the vibration at 262 cm⁻¹ (kinetic energy 47% O, 35% Ti and 18% Mg), 3.53 from that at 326 cm⁻¹ (55% Mg and 36% O) and 2.01 from that at 301 cm⁻¹ (60% O and 38% Mg). The polar vibrations' mean frequency, weighted by what each adds and taken over inverse squares, is 319 cm⁻¹.", "Optical vibrations at Γ, without the longitudinal shift, run from 223 to 711 cm⁻¹, and number 27. The lowest one's kinetic energy is 77% Ti and 20% Mg, and the highest one's 98% O. With the field that a long polar wave brings, the highest frequency in any direction is 800 cm⁻¹, and that vibration's kinetic energy is 67% O and 27% Ti."]}, "run_times": {"this_calculation": ["Our DFT code, revPBE+D3 DFPT Γ-point phonons, permittivity and Born charges with their ground state (10 atoms, 98 k-points, 128-point k-mesh for the field's response in a reduced basis): 52 s on 16 vCPUs (Intel Xeon)."]}}